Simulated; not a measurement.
{"formula": "Ce3Pr2NdN6", "space_group": "C2/m", "property": "Bader charges", "method": {"name": "r²SCAN, with Bader's analysis of the density", "program": "our DFT code", "known_error": "In our tests on ten compounds of lanthanides with 4f in the core, our DFT code's charge on the lanthanide was 0.03 to 0.08 e higher than VASP's, and no other element's differed by more."}, "notes": ["A Bader charge is not an oxidation state: in a salt it's usually smaller, and in an alloy it also counts how the atoms share the space.", "Our own script averages the atoms' charges, and gives any maximum of the density on a bond between two like atoms of a non-metal or metalloid to those atoms.", "Electrons between the atoms, as in an electride, count as an atom's unless the density has a maximum there.", "The remaining notes are on the crystal's structure and ground state.", "Pr and Nd are calculated as trivalent, with their 4f electrons held in the core, so those moments and levels are left out. Their PAW files are pslibrary's, regenerated with an added f projector that was set by agreement with VASP.", "r²SCAN leaves the 4f electron of trivalent Ce at the Fermi level, which can make an insulator a metal. A partly filled 4f shell has several states in r²SCAN, and a calculation can end in one that is up to 0.1 eV per atom above the lowest.", "r²SCAN can give a metal moments that are too large, or that the real one lacks, and can choose the wrong order."], "values": {"mean_charges_e": {"Ce": 1.84, "Pr": 1.73, "Nd": 1.74, "N": -1.79}, "mean_basin_volumes_Å3": {"Ce": 17.8, "Pr": 18.8, "Nd": 18.1, "N": 15.4}}, "structure": {"cell": {"a": 6.269, "b": 10.858, "c": 6.278, "beta": 109.43}, "sites": [["Ce", "2a", 0, 0, 0], ["Ce", "4g", 0, 0.3336, 0], ["Pr", "4h", 0, 0.1667, 0.5], ["Nd", "2d", 0, 0.5, 0.5], ["N", "4i", 0.2574, 0, 0.7649], ["N", "8j", 0.2464, 0.1655, 0.2353]], "relaxed_in": "r²SCAN", "starting_structure": "a calculated one from the Alexandria database"}, "ground_state": {"method": "r²SCAN", "program": "our DFT code", "energy_above_hull_meV_per_atom": 0, "magnetic_order_without_the_4f_moments_of_Pr_and_Nd": "antiferromagnetic"}, "run_times": {"this_property": ["Our DFT code, r²SCAN single point with Bader charges (24 atoms, 256 k-points, spin-polarised): 1.9 min on 16 vCPUs (Intel Xeon)."]}}